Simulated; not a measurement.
{"formula": "Yb2CdS4", "space_group": "Fd-3m", "property": "relaxed structure and ground state", "method": {"name": "r²SCAN0", "program": "dft", "in_general": "The crystal is relaxed with density functional theory in a plane-wave PAW code, using r²SCAN0, a hybrid of r²SCAN with a quarter of exact exchange, with spin. DFT starts from a learned potential's guess (PET-MAD or PET-OMat) where that lies near the starting structure, and from the starting structure too where the guess goes far. A few collinear magnetic orders are tried wherever a moment survives, and the relaxation keeps the starting symmetry unless such an order lowers it. All this is at 0 K, for perfectly ordered crystals, without zero-point energy, spin–orbit coupling, a Hubbard U or long-range dispersion forces. Here r²SCAN relaxes each crystal first and searches its magnetic orders. r²SCAN0 then relaxes it again on a coarser k-mesh, and its energy is corrected to the usual mesh by the change that r²SCAN shows between the two. In HSE06, where we tested it, that leaves an error of about 2 meV per atom in an insulator, and up to 20 in a metal. Where both functionals give a crystal no moments and a gap of over 0.15 eV, and r²SCAN shows that the coarser mesh displaces its structure, that is corrected in the same way."}, "notes": ["Yb's 4f electrons are in the valence. Functionals often place such levels poorly, and we haven't tested r²SCAN0 on them."], "caution": "Some of these results are doubtful; see the notes after them.", "structure": {"origin_choice": 2, "cell": {"a": 11.093}, "sites": [["Yb", "16c", 0, 0, 0], ["Cd", "8b", 0.375, 0.375, 0.375], ["S", "32e", 0.2422, 0.2422, 0.2422]], "relaxed_in": "r²SCAN0", "starting_structure": "a calculated one from the Materials Project", "before_relaxation": {"space_group": "Fd-3m", "origin_choice": 2, "cell": {"a": 11.348}, "sites": [["Yb", "16c", 0, 0, 0], ["Cd", "8b", 0.375, 0.375, 0.375], ["S", "32e", 0.2451, 0.2451, 0.2451]]}}, "values": {"volume_Å3_per_atom": 24.37, "density_g_per_cm3": 5.71, "formation_energy_eV_per_atom": -1.966, "band_gap_eV": 3.1, "least_direct_gap_eV": 3.1, "magnetic_order": "antiferromagnetic", "net_spin_moment_μB_per_formula_unit": 0.0, "largest_atomic_spin_moment_μB": 0.99}, "notes_on_the_results": {"notes": ["Relaxed Yb₂CdS₄: space group Fd-3m, 14 atoms in the primitive cell, 24.37 Å³ per atom, 5.71 g/cm³", "Neighbours: Yb has 6 S at 2.69 Å [YbS₆ octahedron, angles 86 to 94°]. Cd has 4 S at 2.55 Å [CdS₄ tetrahedron]. S has 1 Cd at 2.55 Å and 3 Yb at 2.69 Å. The shortest Yb–Yb distance is 3.92 Å.", "Formation energy: −1.966 eV per atom, from fcc Yb (space group Fm-3m), hcp Cd (space group P6_3/mmc) and orthorhombic S₈ (space group Fddd).", "Magnetism: undecided, since the lowest states are too close to rank with confidence. One has a net moment of 1.0 μB per formula unit, and the results here are for another, which is antiferromagnetic, with no net moment. That doubt is from r²SCAN's search. Spins are opposed in 2/3 of the Yb–Yb pairs at 3.92 Å. The spins form alternating (100) layers, 2.8 Å apart. The moments within atomic spheres, whose radii are about 0.4 of each atom's shortest bond and so grow with it, are Yb ±0.99 μB. r²SCAN searched the magnetic orders from 14 collinear starts, and its best with opposed spins was then relaxed in r²SCAN0, as were parallel spins. In r²SCAN0 it lies 14.8 meV per Yb below them. r²SCAN ranked the orders without a gap, which changes the couplings, so an order that wasn't tried in r²SCAN0 may lie lower. In r²SCAN itself, the best order with opposed spins lies 28 meV per Yb below parallel spins.", "r²SCAN0 began from r²SCAN's result, and ran on a coarser k-mesh. r²SCAN makes this crystal a metal, unlike r²SCAN0, so it can't correct the energy for that mesh, which may leave it off by a few meV per atom.", "r²SCAN had relaxed the crystal to 24.55 Å³ per atom.", "The first relaxation, in r²SCAN, ended with no gap, so r²SCAN0 was also started from the starting structure. That start ended within 4 meV per atom of the first, which is too near to rank them on these k-meshes. The first one's result is given.", "Band gap (r²SCAN0): 3.10 eV, direct, at Γ. On this structure r²SCAN has no gap."]}, "run_times": {"this_calculation": ["r²SCAN single point, 33 runs: from 7 s (14 atoms, 5×5×5 k-mesh, light settings) to 8.4 min (14 atoms, 4×4×4 k-mesh, spin-polarised, light settings) on 4 vCPUs, summing to 46 min.", "r²SCAN single point, 18 runs (spin-polarised): from 26 s (14 atoms, 7×7×7 k-mesh) to 13 min (28 atoms, 150 k-points) on 16 vCPUs, summing to 48 min.", "r²SCAN single point (28 atoms, 150 k-points, spin-polarised): 3.6 min on 32 vCPUs (AMD EPYC).", "r²SCAN relaxation, 3 runs (14 atoms, 5×5×5 k-mesh, spin-polarised): from 77 s (6 steps) to 2.4 min (4 steps) on 16 vCPUs, summing to 5.2 min.", "r²SCAN0 single point, 3 runs (spin-polarised): from 2.0 min (14 atoms, 4×4×4 k-mesh) to 27 min (28 atoms, 8 k-points) on 32 vCPUs, summing to 52 min.", "r²SCAN0 single point, 2 runs (14 atoms, spin-polarised): 86 s (16 k-points) and 14 min (75 k-points) on 16 vCPUs.", "r²SCAN0 relaxation, 3 runs (spin-polarised): from 10 min (14 atoms, 4×4×4 k-mesh, 4 steps) to 29 min (28 atoms, 8 k-points, 6 steps) on 32 vCPUs (AMD EPYC), summing to 60 min.", "r²SCAN0 relaxation, 2 runs (14 atoms, 16 k-points, spin-polarised, 6 steps): 5.7 to 5.8 min each on 16 vCPUs (AMD EPYC).", "r²SCAN single point with band energies (14 atoms, 7×7×7 k-mesh, bands at 116 k-points, spin-polarised): 2.3 min on 16 vCPUs (Intel Xeon).", "r²SCAN0 single point with band energies (14 atoms, 75 k-points, bands at 3 k-points, spin-polarised): 46 min on 16 vCPUs (Intel Xeon).", "Together these used 99 vCPU-hours."]}}